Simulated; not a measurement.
{"formula": "NaYbCu2F8", "space_group": "I422", "property": "magnetic ground state among collinear orders", "method": {"name": "r²SCAN+U (U = 3 eV on Cu)", "program": "dft", "known_error": "It can choose the wrong order, or give one to a crystal that really has none, and on three antiferromagnets of divalent Cu in our tests, r²SCAN with a U made the strongest coupling 1.3 to 1.9 times the measured one."}, "notes": ["The moments are spins alone, and a site's is that within a sphere whose radius is about 0.4 of its atom's shortest bond.", "The values with spin–orbit coupling rest on a further run, with no atom moved and the spins started along c. All the others leave it out.", "r²SCAN binds trivalent Yb too weakly, by about 0.6 eV for each Yb atom beyond its usual error, and divalent YbCl₂ by 0.4, in our tests against measurement. It also puts Yb's filled 4f levels too high, which narrows the gap of a compound of divalent Yb or closes it.", "Beside the open 4f shell of trivalent Ce, Eu or Yb, the gap in r²SCAN+U usually opens at the 4f levels, and was 4 to 8 times too narrow in our tests on five oxides.", "With spin–orbit coupling a gap in r²SCAN+U is usually too narrow, so it needn't be nearer the real one than the gap without."], "caution": "Some of these results are doubtful; see the notes after them.", "structure": {"cell": {"a": 5.313, "c": 10.193}, "sites": [["Na", "2a", 0, 0, 0], ["Yb", "2b", 0, 0, 0.5], ["Cu", "4d", 0, 0.5, 0.25], ["F", "16k", 0.1718, 0.3066, 0.6213]], "relaxed_in": "r²SCAN+U (U = 3 eV on Cu)", "starting_structure": "a calculated one from the Alexandria database"}, "values": {"magnetic_order": "ferrimagnetic", "kind_of_order_is_decided_in_this_method": true, "net_moment_μB_per_formula_unit": 1.0, "magnetisation_T": 0.081, "site_moments_μB": {"Yb": -0.96, "Cu": 0.8, "F": 0.04}, "with_spin_orbit": {"sizes_of_spin_moments_μB": {"Yb": 0.89, "Cu": 0.79}, "net_spin_moment_μB_per_formula_unit": 1.07}, "without_it_on_the_same_k_points": {"sizes_of_spin_moments_μB": {"Yb": 0.96, "Cu": 0.8}, "net_spin_moment_μB_per_formula_unit": 1.0}, "list_of_orders": [{"order": "the ground state's order (spins opposed in none of the Cu–Cu pairs at 3.76 Å, none at 5.10 Å and all of the Cu–Yb pairs at 3.68 Å)", "energy_meV_per_magnetic_atom": -4.2}, {"order": "spins opposed in half of the Cu–Cu pairs at 3.76 Å, half at 5.10 Å and 3/4 of the Cu–Yb pairs at 3.68 Å", "energy_meV_per_magnetic_atom": -3.4}, {"order": "spins opposed in none of the Cu–Cu pairs at 3.76 Å, all at 5.10 Å and half of the Cu–Yb pairs at 3.68 Å", "energy_meV_per_magnetic_atom": -2.6}, {"order": "spins opposed in all of the Cu–Cu pairs at 3.76 Å, none at 5.10 Å and half of the Cu–Yb pairs at 3.68 Å", "energy_meV_per_magnetic_atom": -2.5}, {"order": "parallel spins", "energy_meV_per_magnetic_atom": 0}]}, "ground_state": {"method": "r²SCAN+U", "program": "dft", "energy_above_hull_meV_per_atom": 0}, "notes_on_the_results": {"notes": ["By their coarse meshes of k-points, the list's energies can be several meV off.", "Spins are opposed in all of the Cu–Yb pairs at 3.68 Å and in none of the Cu–Cu pairs at 3.76 Å.", "This is the lowest state found from ten collinear starts. The list's distances and energies, per Yb or Cu atom, are from rougher runs with fewer k-points, on the structure relaxed from parallel spins. With the full k-points, and relaxed only where that promised a gain, this state lies 4.2 meV per Yb or Cu atom below parallel spins. Relaxing this order promised next to no gain, so its structure is the one to which the parallel start relaxed. The list leaves out further states, from −2.3 up.", "The electrons with a U may settle in several states, and this is the lowest that a search found in this cell."]}}